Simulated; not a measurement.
{"material": "amorphous SiO₂/largely crystalline HfO₂ with an oxide layer of 75% Mg and 25% Ba", "family": "dipole layers between amorphous silica and largely crystalline hafnia", "design": {"dopant": "Mg", "codopant": "Ba", "share": 25}, "added_cations_1e14_per_cm2": {"Ba": 1.81, "Mg": 5.44}, "method": "Learned potentials made this structure. NEP89 quenched the two films, and PET-MAD relaxed them, and then, with every mass set to 25 u, melted the middle of the stack at 5000 K, held it at 3200 K for 4.5 ps, cooled it to 1400 K in 9 ps and then to 100 K, and relaxed it. r²SCAN at 500 eV (PAW, Γ point, dipole correction) then relaxed it for up to 12 steps, towards 0.12 eV/Å. Atoms tagged 0 stayed where the potentials put them, and those tagged 2 moved as one body. The undoped stacks' and crystalline oxides' values were calculated beforehand in the DFT code, with the same PAW files. A threshold shift is the vacuum step of a blank, which is the same stack with a layer of HfO₂, less this stack's.", "check_against_measurements": "This method missed its check: for six elements, differences between mean shifts were 0.32 V off, where 0.25 was allowed and predicting no change gives 0.44. That supports a large change's direction, and not its size. The other quantities are unchecked. No measured shift was compared for Ba.", "limits": "There is no silicon channel, gate metal or fixed charge, and the layer was put at the interface by hand. The potentials have no explicit long-range electrostatics. PET-MAD's energies favour large dipoles more than r²SCAN's do, so it probably exaggerates differences between layers. The slab's free faces can set its gap. The melt's height is fixed by an assumed volume for each oxide, which the added thickness mostly repeats.", "note": "This is one small glass. Its step scatters from glass to glass by 0.6 to 1.2 V, depending on the layer, so only the mean of many is a prediction. A state's shares are as the DFT code divides it among the atoms, and another division would give other shares.", "zero_of_the_shifts": "The blank only adds HfO₂ to HfO₂, which should shift nothing, yet its vacuum step lies 0.26 ± 0.05 V from that of the stack with no layer, for an unknown cause. So the zero of these shifts is unsure by about that much, and those from the blank were mostly more negative than the measured ones.", "threshold_shift_of_all_cells_V": {"mean": -0.705, "standard_error": 0.079, "cells": 128, "mean_from_the_stack_with_no_layer": -0.441}, "r2SCAN": {"vacuum_step_hafnia_less_silica_eV": -0.588, "slab_gap_eV": 3.955, "highest_filled_state_shares": {"O": 0.95, "Si": 0.0, "Hf": 0.05, "Ba": 0.0, "Mg": 0.01}, "lowest_empty_state_shares": {"O": 0.42, "Si": 0.01, "Hf": 0.57, "Ba": 0.0, "Mg": 0.01}, "threshold_shift_V": -1.274, "largest_force_left_eV_per_angstrom": 0.177, "dopants": {"Ba": {"effective_coordination_number": 6.13, "oxygen_bond_angstrom": 2.783, "share_of_its_oxygens_on_Si": 0.71, "share_of_its_oxygens_on_Hf": 0.43}, "Mg": {"effective_coordination_number": 4.14, "oxygen_bond_angstrom": 1.995, "share_of_its_oxygens_on_Si": 0.53, "share_of_its_oxygens_on_Hf": 0.58}}, "Si_O_Si_bridges": 42, "oxygens_on_one_Si": 12, "O_O_bonds": 0}, "structure_from_the_learned_potentials": {"cell_angstrom": [10.5, 10.5, 28.0], "elements": "O O O O Si O Si O O O O O Si O O Si Si Si O Si Si O O O Si O Si O O Si O O O Si O O O O O Si Si O O Si O O O O O Si Si O O O O O O Si Si O Si O O O Si Si O O Si O O Si O Hf Hf O O O O O O O O O O O O Hf O O Hf Hf O O O Hf Hf O O Hf O Hf Hf O Hf Hf Hf Hf O O Hf O Hf O O O O O O O O O O Hf O O O O Hf Hf Hf Hf O O O O Hf O Hf O O Hf O O O Ba Mg Mg Mg Mg Ba O O O O Mg O Mg O O", "tags": "0100111100100001010001101111000100100000111011001000101111110001101011012121122222111221122212221112111211211122221211112111212221121222222121111111111111111111", "positions_angstrom": [[7.958, 3.794, 7.485], [6.064, 8.509, 9.872], [5.118, 6.359, 5.185], [9.864, 5.05, 5.934], [2.866, 9.75, 9.332], [0.892, 2.902, 9.682], [3.674, 4.778, 10.521], [2.083, 1.344, 15.133], [9.252, 0.925, 7.637], [0.346, 1.408, 5.504], [5.187, 5.458, 10.483], [6.62, 9.999, 7.499], [1.799, 3.466, 8.448], [5.679, 4.941, 7.274], [5.818, 0.955, 5.326], [8.783, 7.732, 12.123], [1.825, 1.175, 6.181], [2.319, 10.326, 15.674], [1.164, 7.209, 6.392], [4.845, 2.131, 5.877], [5.746, 4.946, 5.641], [6.582, 3.69, 9.568], [6.063, 10.077, 11.986], [1.703, 10.051, 6.187], [1.1, 1.436, 10.412], [4.399, 1.434, 13.464], [7.754, 5.299, 13.365], [7.457, 4.856, 11.792], [5.318, 7.782, 7.515], [0.31, 5.913, 6.966], [3.46, 8.271, 5.84], [3.51, 3.729, 11.731], [8.858, 8.914, 8.666], [5.643, 9.071, 8.448], [2.922, 8.907, 10.678], [2.117, 8.838, 8.265], [7.311, 4.863, 5.176], [4.976, 3.59, 5.125], [1.847, 2.175, 7.469], [2.095, 8.552, 6.667], [8.925, 7.316, 9.168], [1.062, 6.802, 14.897], [7.912, 0.529, 10.113], [9.296, 1.217, 6.007], [3.629, 4.035, 14.638], [3.243, 3.955, 9.135], [4.357, 10.012, 8.766], [9.771, 6.56, 7.991], [7.617, 6.26, 9.431], [6.4, 3.652, 7.958], [5.002, 7.804, 5.915], [8.697, 2.614, 5.431], [9.507, 7.363, 10.707], [8.28, 0.032, 5.458], [10.451, 0.369, 9.934], [7.138, 7.617, 11.982], [2.855, 6.19, 10.59], [9.049, 0.074, 9.07], [5.937, 8.581, 11.483], [1.984, 7.471, 12.584], [6.719, 10.214, 5.862], [3.318, 1.574, 5.603], [5.481, 2.404, 7.387], [1.476, 1.635, 11.949], [2.144, 7.751, 14.161], [8.514, 4.124, 5.989], [2.458, 0.756, 9.714], [6.064, 8.851, 5.237], [6.777, 5.178, 10.344], [1.073, 9.778, 16.583], [1.253, 4.799, 7.698], [3.104, 7.523, 11.458], [6.289, 2.452, 21.052], [7.697, 9.504, 18.875], [7.754, 2.449, 22.444], [7.526, 1.172, 13.777], [10.086, 4.35, 19.234], [1.036, 5.952, 21.055], [1.037, 9.456, 21.051], [1.039, 2.455, 21.061], [9.012, 9.465, 20.854], [3.8, 7.706, 22.81], [10.246, 0.683, 19.321], [1.011, 3.586, 14.132], [2.546, 6.664, 17.532], [6.606, 4.197, 22.874], [3.764, 9.466, 20.855], [5.794, 0.6, 14.592], [6.311, 2.359, 15.977], [3.799, 4.204, 22.821], [5.176, 7.7, 21.345], [7.759, 5.949, 22.443], [5.261, 4.194, 19.25], [1.362, 7.705, 22.863], [9.015, 2.453, 20.862], [5.17, 0.702, 21.343], [4.065, 5.785, 18.679], [4.092, 2.492, 17.528], [6.392, 5.676, 14.171], [10.42, 0.705, 21.346], [7.672, 1.208, 18.59], [4.324, 9.65, 18.375], [0.676, 9.597, 18.539], [6.612, 7.7, 22.869], [0.871, 5.735, 18.258], [6.055, 2.47, 18.178], [7.759, 9.454, 22.44], [2.739, 2.316, 18.87], [1.02, 2.389, 17.97], [6.146, 9.182, 14.65], [2.509, 5.952, 22.44], [6.286, 9.451, 21.055], [2.507, 2.453, 22.449], [9.046, 4.204, 22.817], [9.514, 6.173, 17.394], [1.355, 0.702, 22.873], [5.09, 0.832, 19.261], [1.086, 4.714, 16.469], [2.472, 0.146, 18.786], [9.464, 2.305, 16.447], [9.046, 0.701, 22.819], [0.476, 7.662, 19.208], [2.456, 4.49, 18.975], [8.317, 5.7, 18.84], [6.603, 0.702, 22.869], [9.255, 9.354, 17.755], [3.797, 0.705, 22.817], [1.358, 4.206, 22.875], [10.424, 7.705, 21.342], [9.405, 2.404, 18.427], [2.839, 5.497, 15.767], [10.423, 4.202, 21.349], [7.519, 7.486, 19.049], [9.013, 5.955, 20.858], [9.051, 7.706, 22.811], [3.766, 5.95, 20.857], [2.508, 9.457, 22.439], [3.764, 2.457, 20.863], [5.171, 4.198, 21.349], [4.635, 5.332, 16.755], [6.288, 5.948, 21.058], [2.585, 2.639, 13.434], [4.628, 7.727, 19.143], [6.178, 9.55, 17.661], [9.125, 9.168, 12.695], [5.056, 1.616, 10.799], [0.87, 2.683, 16.026], [5.427, 7.455, 14.194], [8.006, 0.19, 12.101], [10.423, 5.088, 14.728], [9.205, 8.713, 15.4], [7.669, 3.845, 18.248], [3.762, 10.06, 16.389], [8.586, 4.244, 14.252], [3.56, 7.102, 14.667], [8.169, 2.512, 15.084], [8.934, 6.532, 13.278], [5.432, 4.134, 15.378], [4.631, 7.752, 12.105], [2.139, 9.339, 14.359]]}, "structure_after_r2SCAN": {"cell_angstrom": [10.5, 10.5, 28.0], "elements": "O O O O Si O Si O O O O O Si O O Si Si Si O Si Si O O O Si O Si O O Si O O O Si O O O O O Si Si O O Si O O O O O Si Si O O O O O O Si Si O Si O O O Si Si O O Si O O Si O Hf Hf O O O O O O O O O O O O Hf O O Hf Hf O O O Hf Hf O O Hf O Hf Hf O Hf Hf Hf Hf O O Hf O Hf O O O O O O O O O O Hf O O O O Hf Hf Hf Hf O O O O Hf O Hf O O Hf O O O Ba Mg Mg Mg Mg Ba O O O O Mg O Mg O O", "tags": "0100111100100001010001101111000100100000111011001000101111110001101011012121122222111221122212221112111211211122221211112111212221121222222121111111111111111111", "positions_angstrom": [[7.958, 3.794, 7.485], [6.045, 8.446, 9.841], [5.118, 6.359, 5.185], [9.864, 5.05, 5.934], [2.864, 9.769, 9.321], [0.878, 2.923, 9.665], [3.694, 4.79, 10.415], [1.816, 1.542, 14.893], [9.252, 0.925, 7.637], [0.346, 1.408, 5.504], [5.162, 5.528, 10.307], [6.62, 9.999, 7.499], [1.799, 3.466, 8.448], [5.679, 4.941, 7.274], [5.818, 0.955, 5.326], [8.74, 7.708, 12.064], [1.825, 1.175, 6.181], [2.106, 10.508, 15.329], [1.164, 7.209, 6.392], [4.845, 2.131, 5.877], [5.746, 4.946, 5.641], [6.565, 3.685, 9.555], [5.953, 10.002, 11.916], [1.703, 10.051, 6.187], [1.083, 1.46, 10.404], [4.305, 1.414, 13.561], [7.677, 5.277, 13.243], [7.366, 4.847, 11.695], [5.318, 7.782, 7.515], [0.31, 5.913, 6.966], [3.46, 8.271, 5.84], [3.607, 3.727, 11.615], [8.858, 8.914, 8.666], [5.643, 9.071, 8.448], [2.978, 8.912, 10.641], [2.117, 8.838, 8.265], [7.311, 4.863, 5.176], [4.976, 3.59, 5.125], [1.847, 2.175, 7.469], [2.095, 8.552, 6.667], [8.913, 7.319, 9.144], [0.717, 7.084, 14.662], [7.888, 0.501, 10.133], [9.296, 1.217, 6.007], [3.696, 4.157, 14.411], [3.262, 3.94, 9.057], [4.357, 10.012, 8.766], [9.771, 6.56, 7.991], [7.607, 6.266, 9.354], [6.4, 3.652, 7.958], [5.002, 7.804, 5.915], [8.697, 2.614, 5.431], [9.495, 7.336, 10.673], [8.28, 0.032, 5.458], [10.441, 0.392, 9.922], [7.105, 7.57, 11.911], [2.796, 6.148, 10.513], [9.032, 0.078, 9.086], [5.863, 8.501, 11.45], [1.774, 7.53, 12.35], [6.719, 10.214, 5.862], [3.318, 1.574, 5.603], [5.481, 2.404, 7.387], [1.466, 1.722, 11.924], [1.865, 7.911, 13.918], [8.514, 4.124, 5.989], [2.438, 0.765, 9.708], [6.064, 8.851, 5.237], [6.742, 5.206, 10.25], [0.934, 9.928, 16.286], [1.253, 4.799, 7.698], [3.028, 7.493, 11.373], [6.124, 2.885, 20.708], [7.429, 10.005, 18.489], [7.589, 2.883, 22.101], [7.329, 0.942, 13.962], [9.914, 4.776, 18.912], [0.871, 6.386, 20.712], [0.871, 9.89, 20.708], [0.874, 2.889, 20.718], [8.847, 9.899, 20.511], [3.635, 8.139, 22.467], [10.116, 1.118, 19.0], [1.229, 4.034, 14.016], [2.335, 6.939, 17.116], [6.441, 4.631, 22.53], [3.598, 9.9, 20.512], [5.572, 0.368, 14.845], [6.209, 2.685, 15.935], [3.633, 4.637, 22.478], [5.011, 8.134, 21.002], [7.594, 6.382, 22.1], [5.082, 4.653, 18.921], [1.196, 8.138, 22.52], [8.849, 2.886, 20.519], [5.005, 1.136, 21.0], [3.864, 6.207, 18.286], [3.912, 2.852, 17.29], [6.359, 5.702, 14.072], [10.255, 1.138, 21.003], [7.525, 1.623, 18.404], [4.097, 10.085, 18.04], [0.464, 9.996, 18.215], [6.446, 8.133, 22.526], [0.659, 6.136, 17.895], [5.906, 2.87, 17.958], [7.594, 9.887, 22.097], [2.528, 2.786, 18.594], [0.855, 2.786, 17.675], [5.938, 9.0, 14.514], [2.343, 6.386, 22.097], [6.121, 9.885, 20.712], [2.342, 2.887, 22.106], [8.881, 4.637, 22.474], [9.26, 6.596, 17.082], [1.189, 1.136, 22.53], [5.004, 1.133, 18.944], [0.763, 4.99, 16.225], [2.314, 0.505, 18.4], [9.301, 2.529, 16.222], [8.88, 1.135, 22.476], [0.269, 8.079, 18.863], [2.274, 4.897, 18.661], [8.082, 6.136, 18.542], [6.438, 1.136, 22.526], [9.029, 9.856, 17.463], [3.631, 1.138, 22.474], [1.193, 4.64, 22.532], [10.258, 8.138, 20.998], [9.251, 2.825, 18.16], [2.58, 5.522, 15.4], [10.257, 4.635, 21.006], [7.263, 7.95, 18.595], [8.848, 6.388, 20.514], [8.885, 8.14, 22.468], [3.601, 6.383, 20.514], [2.342, 9.89, 22.096], [3.598, 2.89, 20.52], [5.006, 4.632, 21.006], [4.449, 5.661, 16.408], [6.122, 6.381, 20.715], [2.687, 2.733, 13.344], [4.441, 8.187, 18.73], [6.007, 10.218, 17.026], [9.061, 9.132, 12.666], [5.058, 1.574, 10.82], [0.653, 2.935, 15.748], [5.169, 7.306, 14.142], [7.852, 0.114, 12.194], [10.264, 5.303, 14.399], [8.793, 8.642, 15.32], [7.503, 4.259, 17.989], [3.6, 10.34, 16.002], [8.521, 4.174, 14.036], [3.246, 7.158, 14.387], [7.923, 2.518, 14.955], [8.887, 6.47, 13.176], [5.374, 4.337, 15.266], [4.562, 7.63, 12.038], [2.013, 9.508, 14.033]]}, "run_times": ["melt and quench of 2 cells with the learned potential PET-MAD, 64 runs (160 atoms): 1,922 to 4,741 s each on 4 vCPUs (AMD EPYC, Intel Xeon).", "r²SCAN relaxation, 128 runs (160 atoms): 96 to 1,049 s each on 16 vCPUs (AMD EPYC, Intel Xeon).", "HSE06 single point, 4 runs (160 atoms): 416 to 700 s each on 16 vCPUs (AMD EPYC, Intel Xeon)."]}